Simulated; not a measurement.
{"formula": "GaAs", "space_group": "F-43m", "property": "point defect", "of": {"defect": "P on As's site"}, "method": {"name": "r²SCAN supercell at one k-point, searched from several starting structures in PBEsol, corrected for its size, and set against HSE06's band edges, with the energies of the states that are stable or nearly so from a larger supercell of 128 atoms", "program": "VASP 6.6.1, with our DFT code for the band edges and the permittivity, and pydefect 0.10.1 for the correction", "known_error": "This sort of defect wasn't checked systematically, but donors' levels deeper than 0.1 eV were 0.4 eV from measured ones on average, and anion vacancies' 0.6 eV; formation energies were 0.5 eV off for Schottky and Frenkel pairs, nearly all in halides, and a like calculation of neutral oxygen vacancies was 0.8 eV off; those tests had no larger supercell."}, "notes": ["An electron that might trap itself beside it wasn't sought. Only the nearest neighbours are listed, so longer bonds may be left out."], "structure": {"cell": {"a": 5.666}, "sites": [["Ga", "4a", 0, 0, 0], ["As", "4c", 0.25, 0.25, 0.25]], "relaxed_in": "r²SCAN", "starting_structure": "a measured one from the Crystallography Open Database"}, "values": {"host_band_gap_eV": 1.35, "stable_charges": [0], "transition_levels": [], "formation_energy_with_fermi_level_at_valence_band_top_eV": {"0": 0.05}, "formation_energy_with_fermi_level_in_mid_gap_eV": 0.05, "growth_for_these_energies": {"favours_the_defect": "most", "chemical_potentials_from_elements_at_0_K_eV": {"P": -0.14, "As": 0.0}, "in_equilibrium_with": ["solid GaP from the Materials Project"]}}, "ground_state": {"method": "r²SCAN", "program": "our DFT code", "energy_above_hull_meV_per_atom": 0, "magnetic_order": "none"}, "notes_on_the_results": {"notes": ["Charges from +2 to −2 were calculated, in a supercell of 54 atoms whose images lie 12.0 Å apart. There, at one mean-value k-point, away from Γ, VASP relaxed 14 defect structures with PBEsol, and then, with r²SCAN, the best at each charge that the defect held. A relaxation stops, often at its first step in the second functional, once it is predicted to gain under 4 meV more in the first or 8 meV in the second, and that gain is counted. One that runs out of steps may have up to 50 meV left. The size correction (after Kumagai and Oba) uses a static permittivity of 13.6.", "Aligned by the mean electrostatic potential, HSE06's valence-band top lies 0.16 eV below r²SCAN's, and its conduction-band bottom 0.25 eV above r²SCAN's, whose gap is 0.94 eV with the supercell's settings. Unless it is said below, a deep level stays put while those edges move, so its depth changes by that edge's shift.", "With r²SCAN, VASP also relaxed the states that are stable or nearly so in a larger supercell, of 128 atoms whose images lie 16.0 Å apart, and corrected them likewise. That changed their energies by −0.01 eV at 0. The results include those changes, while the structures and any other state's energy are the first cell's. Counting from the valence-band top, the first cell alone gave no level in the gap.", "The defect is neutral at every Fermi level, with no level in the gap.", "At a charge of 0, it has 4 Ga at 2.40 Å, where As had 4 Ga at 2.45 Å.", "The functionals r²SCAN, HSE06 and DD-RSH-CAM agree that this defect stays neutral, with no donor or acceptor level. These results aren't independent: each hybrid starts from r²SCAN's structures and spins and tries no other charge, and r²SCAN takes HSE06's band edges.", "The remaining notes are on the crystal's structure and ground state.", "At its size, the gap in r²SCAN is typically 20 to 40% too narrow, by our tests, and can be under half the real one."]}, "run_times": {"this_property": ["Our DFT code, r²SCAN single point (2 atoms, 6×6×6 k-mesh): 3 s on 4 vCPUs (AMD EPYC).", "Our DFT code, HSE06 single point with band energies (2 atoms, 7×7×7 k-mesh, bands at 1 k-point): 8 s on 16 vCPUs (AMD EPYC).", "Our DFT code, r²SCAN single point with band energies (2 atoms, 7×7×7 k-mesh, bands at 4 k-points): 4 s on 4 vCPUs (AMD EPYC).", "Our DFT code, r²SCAN DFPT Γ-point phonons, permittivity and Born charges with their ground state (2 atoms, 8×8×8 k-mesh, further k-points of its own for the field's response): 16 s on 4 vCPUs (Intel Xeon).", "pydefect, finite-size charge corrections, 11 runs: 1 to 3 s each on 4 vCPUs (AMD EPYC), summing to 20 s.", "Its runs, timed or not, include those on the perfect crystal, and any on an element, but not those behind its hull of competing phases."]}}